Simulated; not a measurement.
{"series": "Impurities in place of O at interface 1, in a stack of amorphous Ta₂O₅ between TiN(001) electrodes, by the element", "what_changes": "the element", "about": "These values are gathered from the members' own records, and the series may have further members that aren't given here. A pair of members is compared in the methods that have both. The methods disagree on it if two put it in opposite orders, each by more than any stated margin, and it's otherwise too close to tell if one is within that margin. Signs are counted likewise. A percentage is null where the mean size is within the margin. Agreement between methods doesn't show that they're right.", "quantities": [{"quantity": "the formation energy at the electrode's Fermi level, with atoms from their elements, in eV", "methods_and_checks": ["Plane-wave PAW DFT, with waves that fade out about a cutoff of 510 eV and end at 561, a shifted 2×2×1 k-mesh and 0.2 eV of Gaussian smearing, extrapolated to none. The meta-GGA r²SCAN relaxed all the atoms, and so did the screened hybrid HSE06 for a defect that was put over 3.5 Å into the oxide. The other values, with the meta-GGA LAK's and the GGA PBEsol's, are single points on r²SCAN's structures. Each functional's last run had a search for lower electronic states, and a free spin unless a note says otherwise. A hybrid gives the oxide the widest gap of these, and is the least suited to the metal. Against 10 measured barriers for electrons, in stacks with stoichiometric interfaces, HSE06 was 1.34 eV off on average (42% of their size), mostly too low. That failed our check, as it did no better between like cases than predicting no change. Against 8 measured barriers for electrons, in stacks with oxidised interfaces, HSE06 was 0.80 eV off on average (25% of their size), mostly too low. That failed our check, as it did no better between like cases than predicting no change. A defect's shift of the barrier had the measured sign in 9 of 9 cases in HSE06, as a median over sites, though 7 of those medians were under 0.1 eV. No formation energy or size of a shift was checked. The cell is neutral, so any charge on the defect comes from the electrodes, whose Fermi level sets it. Every value is for this cell's 8.6 × 10¹³ defects per cm², with no correction to a lone defect. Inside the oxide that density favours smaller charges, lowers a positive defect's levels and raises a negative one's. No value has vibrations or temperature. The site lies 2.1 Å from the electrode's outer plane at interface 1, where O206 had two Ta and one Ti."], "members": [{"member": "F", "note": "In r²SCAN O257, O131, O239 and O170 have moved in a chain, so in effect one O has left its site, 5.1 Å from the electrode's outer plane at interface 1, in the amorphous Ta₂O₅, for a place 4.2 Å away and 6.6 Å from the electrode's outer plane at interface 1, in the amorphous Ta₂O₅. Ta168 also moved by over 1.7 Å. So the values are of the defect together with that rearrangement. In r²SCAN the bonding also changed over 5 Å from the defect (N115–Ta168, Ta168–O178 and O143–Ta167), which is particular to this model, and the bands' shifts include that dipole. Atoms there moved by up to 1.9 Å, so in another cell the energy could differ by half an eV or more. The barrier's shift is this form's, and not the defect's in general. In r²SCAN another form, in which no atom has left its site, is 0.02 eV higher, and at this cell's density shifts it by −0.10 eV instead of +0.20. In LAK, r²SCAN and PBEsol the oxide's inner atoms hold a little charge at the Fermi level, in the tails of the electrode's states or in states of their own.", "HSE06": 0.73, "LAK": 0.98, "r²SCAN": 0.75, "PBEsol": 0.6}, {"member": "N", "note": "In LAK, r²SCAN and PBEsol the oxide's inner atoms hold a little charge at the Fermi level, in the tails of the electrode's states or in states of their own.", "HSE06": 2.5, "LAK": 2.58, "r²SCAN": 2.58, "PBEsol": 2.64}], "agreement": {"margin": 0.05, "all methods": {"on_each_member's_sign": {"agree": 2, "disagree": 0}, "on_each_pair's_order": {"agree": 1, "disagree": 0}}, "LAK against HSE06": {"on_each_member's_sign": {"agree": 2, "disagree": 0}, "on_each_pair's_order": {"agree": 1, "disagree": 0}, "mean_difference": 0.165, "mean_absolute_difference_as_percent_of_the_mean_size": 10.2, "mean_absolute_difference_in_changes_between_members_as_percent_of_their_mean_size": 9.6}, "r²SCAN against HSE06": {"on_each_member's_sign": {"agree": 2, "disagree": 0}, "on_each_pair's_order": {"agree": 1, "disagree": 0}, "mean_difference": 0.05, "mean_absolute_difference_as_percent_of_the_mean_size": 3.1, "mean_absolute_difference_in_changes_between_members_as_percent_of_their_mean_size": 3.4}, "PBEsol against HSE06": {"on_each_member's_sign": {"agree": 2, "disagree": 0}, "on_each_pair's_order": {"agree": 1, "disagree": 0}, "mean_difference": 0.005, "mean_absolute_difference_as_percent_of_the_mean_size": 8.4, "mean_absolute_difference_in_changes_between_members_as_percent_of_their_mean_size": 15.3}}}, {"quantity": "the shift of the electron barrier at the nearer interface, in eV", "methods_and_checks": ["Plane-wave PAW DFT, with waves that fade out about a cutoff of 510 eV and end at 561, a shifted 2×2×1 k-mesh and 0.2 eV of Gaussian smearing, extrapolated to none. The meta-GGA r²SCAN relaxed all the atoms, and so did the screened hybrid HSE06 for a defect that was put over 3.5 Å into the oxide. The other values, with the meta-GGA LAK's and the GGA PBEsol's, are single points on r²SCAN's structures. Each functional's last run had a search for lower electronic states, and a free spin unless a note says otherwise. A hybrid gives the oxide the widest gap of these, and is the least suited to the metal. Against 10 measured barriers for electrons, in stacks with stoichiometric interfaces, HSE06 was 1.34 eV off on average (42% of their size), mostly too low. That failed our check, as it did no better between like cases than predicting no change. Against 8 measured barriers for electrons, in stacks with oxidised interfaces, HSE06 was 0.80 eV off on average (25% of their size), mostly too low. That failed our check, as it did no better between like cases than predicting no change. A defect's shift of the barrier had the measured sign in 9 of 9 cases in HSE06, as a median over sites, though 7 of those medians were under 0.1 eV. No formation energy or size of a shift was checked. The cell is neutral, so any charge on the defect comes from the electrodes, whose Fermi level sets it. Every value is for this cell's 8.6 × 10¹³ defects per cm², with no correction to a lone defect. Inside the oxide that density favours smaller charges, lowers a positive defect's levels and raises a negative one's. No value has vibrations or temperature. The site lies 2.1 Å from the electrode's outer plane at interface 1, where O206 had two Ta and one Ti."], "members": [{"member": "F", "note": "In r²SCAN O257, O131, O239 and O170 have moved in a chain, so in effect one O has left its site, 5.1 Å from the electrode's outer plane at interface 1, in the amorphous Ta₂O₅, for a place 4.2 Å away and 6.6 Å from the electrode's outer plane at interface 1, in the amorphous Ta₂O₅. Ta168 also moved by over 1.7 Å. So the values are of the defect together with that rearrangement. In r²SCAN the bonding also changed over 5 Å from the defect (N115–Ta168, Ta168–O178 and O143–Ta167), which is particular to this model, and the bands' shifts include that dipole. Atoms there moved by up to 1.9 Å, so in another cell the energy could differ by half an eV or more. The barrier's shift is this form's, and not the defect's in general. In r²SCAN another form, in which no atom has left its site, is 0.02 eV higher, and at this cell's density shifts it by −0.10 eV instead of +0.20. In LAK, r²SCAN and PBEsol the oxide's inner atoms hold a little charge at the Fermi level, in the tails of the electrode's states or in states of their own.", "HSE06": 0.34, "LAK": 0.23, "r²SCAN": 0.2, "PBEsol": 0.13}, {"member": "N", "note": "In LAK, r²SCAN and PBEsol the oxide's inner atoms hold a little charge at the Fermi level, in the tails of the electrode's states or in states of their own.", "HSE06": 0.05, "LAK": 0.03, "r²SCAN": 0.03, "PBEsol": 0.02}], "agreement": {"margin": 0.02, "all methods": {"on_each_member's_sign": {"agree": 1, "disagree": 0, "too_close_to_tell": 1}, "on_each_pair's_order": {"agree": 1, "disagree": 0}}, "LAK against HSE06": {"on_each_member's_sign": {"agree": 2, "disagree": 0}, "on_each_pair's_order": {"agree": 1, "disagree": 0}, "mean_difference": -0.065, "mean_absolute_difference_as_percent_of_the_mean_size": 33.3, "mean_absolute_difference_in_changes_between_members_as_percent_of_their_mean_size": 31.0}, "r²SCAN against HSE06": {"on_each_member's_sign": {"agree": 2, "disagree": 0}, "on_each_pair's_order": {"agree": 1, "disagree": 0}, "mean_difference": -0.08, "mean_absolute_difference_as_percent_of_the_mean_size": 41.0, "mean_absolute_difference_in_changes_between_members_as_percent_of_their_mean_size": 41.4}, "PBEsol against HSE06": {"on_each_member's_sign": {"agree": 1, "disagree": 0, "too_close_to_tell": 1}, "on_each_pair's_order": {"agree": 1, "disagree": 0}, "mean_difference": -0.12, "mean_absolute_difference_as_percent_of_the_mean_size": 61.5, "mean_absolute_difference_in_changes_between_members_as_percent_of_their_mean_size": 62.1}}}]}